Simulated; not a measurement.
{"formula": "TiMoB2", "space_group": "Pmc2_1", "property": "orbital make-up of the electronic states", "method": {"name": "r²SCAN, with Löwdin's projections of the states", "program": "our DFT code", "known_error": "In our tests on 61 crystals, our DFT code and VASP agreed within 0.05 eV on a centre and 1 point on a share nine times in ten, but another choice of orbitals often changes a share by 10 to 60% of itself, and typically moves a centre by 0.1 eV, or by 0.3 for an early metal's d and 0.7 for a metal's p."}, "notes": ["Our DFT code projects the states on free atoms' orbitals, made orthogonal by Löwdin's method, and our own script averages over energy, so counts and shares are approximate.", "A shell's centre is the mean energy of the middle 80% of its filled states, over all its element's atoms, and its marks are the means around their 10% and 90% points. Its count includes its share of the bonds, so a formally empty shell has one too.", "Energies are from the Fermi level, and states are counted down to −17 eV. A shell may have gaps between its marks, so its centre is a mean and needn't be a level. Weight in a distant band can pull a mark far out, and the centre too.", "Densities of states are of both spins, and are converged to about 5%, except beside narrow peaks and in dips. Those at the Fermi level are averaged over about 0.1 eV, so beside a steep edge they take in its tail.", "The rest of the states lies in shells that aren't named, such as most elements' outer s, or in no orbital, as between the atoms. Most metals' empty p shells aren't projected on, so their neighbours' counts and shares take in part of that weight."], "caution": "The crystal's structure or ground state is in some doubt; see the notes after the results.", "values": {"filled_shells": {"Ti 3d": {"electrons_per_atom": 2.8, "centre_eV": -2.58, "lower_mark_eV": -6.3, "upper_mark_eV": -0.8}, "Mo 4d": {"electrons_per_atom": 5.2, "centre_eV": -3.14, "lower_mark_eV": -6.9, "upper_mark_eV": -0.9}, "B 2p": {"electrons_per_atom": 2.5, "centre_eV": -4.43, "lower_mark_eV": -8.6, "upper_mark_eV": -2.1}}, "states_at_the_fermi_level_per_eV_per_atom": 0.16, "mean_states_per_eV_per_atom_in_ranges_from_the_fermi_level": {"−1.5 to 0 eV": 0.34, "−0.3 to 0 eV": 0.16, "0 to 0.3 eV": 0.18, "0 to 1.5 eV": 0.39}, "shares_at_the_fermi_level_percent": {"Mo 4d": 49, "Ti 3d": 38, "B 2p": 10, "the rest": 3}, "states_at_the_fermi_level_per_eV_per_atom_of_its_element": {"Ti 3d": 0.24, "Mo 4d": 0.31, "B 2p": 0.033}}, "structure": {"cell": {"a": 3.083, "b": 4.513, "c": 5.911}, "sites": [["Ti", "2a", 0, 0.1312, 0], ["Mo", "2b", 0.5, 0.3745, 0.3473], ["B", "2a", 0, 0.3487, 0.6401], ["B", "2b", 0.5, 0.1447, 0.7038]], "relaxed_in": "r²SCAN", "starting_structure": "a calculated one from the Alexandria database"}, "ground_state": {"method": "r²SCAN", "program": "our DFT code", "energy_above_hull_meV_per_atom": 7, "magnetic_order": "none"}, "notes_on_the_results": {"notes": ["Within 1.5 eV of the Fermi level the density of states, per eV and atom and averaged over about 0.1 eV, is highest (0.61) at the upper end of that range. Within 1.5 eV of the Fermi level it is lowest (0.15) at −0.05 eV.", "The remaining notes are on the crystal's structure and ground state.", "The crystal lies 7 meV per atom above another structure of this formula, one from the Materials Project in space group Amm2."]}, "run_times": {"this_property": ["Our DFT code, r²SCAN single point with density of states (8 atoms, 576 k-points, 3,465-point k-mesh for the density of states): 27 s on 16 vCPUs (AMD EPYC)."]}}